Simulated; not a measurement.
{"formula": "Cu2ZnSnS4", "space_group": "I-4", "property": "point defect", "of": {"defect": "Li on Zn's site"}, "method": {"name": "r²SCAN supercell at one k-point, searched from several starting structures in PBEsol, corrected for its size, and set against HSE06's band edges", "program": "VASP 6.6.1, with our DFT code for the band edges and the permittivity, and pydefect 0.10.1 for the correction", "known_error": "Twenty-four acceptors' levels were 0.26 eV from measured ones on average, and mostly too deep; formation energies were 0.5 eV off for Schottky and Frenkel pairs, nearly all in halides, and a like calculation of neutral oxygen vacancies was 0.8 eV off."}, "notes": ["Only the nearest neighbours are listed, so longer bonds may be left out.", "The remaining notes are on the crystal's structure and ground state.", "r²SCAN puts Cu's and Ag's filled d levels too high, so such a compound's gap is typically 0.6 to 1.1 eV too narrow, and can close."], "caution": "Some of these results are doubtful; see the notes after them.", "values": {"host_band_gap_eV": 1.31, "stable_charges": [0, -1], "transition_levels": [{"charges": "0/-1", "above_valence_band_eV": 0.06, "below_conduction_band_eV": 1.25, "kind": "shallow acceptor"}], "formation_energy_with_fermi_level_at_valence_band_top_eV": {"0": 0.86, "-1": 0.92}, "formation_energy_with_fermi_level_in_mid_gap_eV": 0.27, "growth_for_these_energies": {"favours_the_defect": "most", "chemical_potentials_from_elements_at_0_K_eV": {"Li": -2.24, "Zn": -1.46}, "in_equilibrium_with": ["solid Cu₃SnS₄ from Alexandria", "solid Li₂ZnSnS₄ from the Materials Project"]}}, "structure": {"cell": {"a": 5.414, "c": 10.823}, "sites": [["Cu", "2a", 0, 0, 0], ["Cu", "2c", 0, 0.5, 0.25], ["Zn", "2b", 0, 0, 0.5], ["Sn", "2d", 0, 0.5, 0.75], ["S", "8g", 0.2422, 0.2642, 0.3791]], "relaxed_in": "r²SCAN", "starting_structure": "a measured one from the Crystallography Open Database"}, "ground_state": {"method": "r²SCAN", "program": "our DFT code", "energy_above_hull_meV_per_atom": 2, "magnetic_order": "none"}, "notes_on_the_results": {"notes": ["Charges from +1 to −1 were calculated, in a supercell of 48 atoms whose images lie 10.1 Å apart. There, at one mean-value k-point, away from Γ, VASP relaxed six defect structures with PBEsol, and then, with r²SCAN, the best at each charge that the defect held. A relaxation stops, often at its first step in the second functional, once it is predicted to gain under 4 meV more in the first or 8 meV in the second, and that gain is counted. One that runs out of steps may have up to 50 meV left. The size correction (after Kumagai and Oba) uses a static permittivity of 10.8 to 11.3 by axis, from our DFT code's perturbation theory with r²SCAN. That functional gives this crystal a direct gap of only 0.48 eV, so the permittivity is a rough one, from a coarse k-mesh that avoids the points of high symmetry.", "Aligned by the mean electrostatic potential, HSE06's valence-band top lies 0.68 eV below r²SCAN's, and its conduction-band bottom 0.13 eV above r²SCAN's, whose gap is 0.49 eV with the supercell's settings. These values leave out spin–orbit coupling, which hardly changes the ground state's gap. Unless it is said below, a deep level stays put while those edges move, so its depth changes by that edge's shift.", "The level (0/−1) is shallow: no deeper state of its hole was found by a search that began in PBEsol, and a hydrogen-like model with a calculated band mass of 0.5 free-electron masses binds it by roughly 0.057 eV.", "At a charge of −1, it has 4 S at 2.38 Å, where Zn had 4 S at 2.34 Å.", "These energies put the crystal 2 meV per atom above its competing phases of other formulas, which is within the functional's error, so it is taken as level with them, which narrows the chemical potentials' range or fixes them.", "With the Fermi level less than 0.39 eV below the conduction-band bottom its energy is below zero, so it would form until it had pushed the Fermi level back."]}, "run_times": {"this_property": ["Our DFT code, HSE06 single point with band energies (8 atoms, 5×5×5 k-mesh, bands at 1 k-point): 61 s on 16 vCPUs (AMD EPYC).", "Our DFT code, r²SCAN single point with band energies (8 atoms, 128 k-points, bands at 4 k-points): 10 s on 4 vCPUs (AMD EPYC).", "Our DFT code, r²SCAN DFPT permittivity and Born charges with their ground state (8 atoms, 4×4×4 k-mesh): 4.4 min on 4 vCPUs (AMD EPYC).", "Our DFT code, r²SCAN DFPT Γ-point phonons with their ground state (8 atoms, 4×4×4 k-mesh): 4.3 min on 16 vCPUs (AMD EPYC).", "pydefect, finite-size charge corrections, 5 runs: 2 to 3 s each on 4 vCPUs (Intel Xeon), summing to 14 s.", "Its runs, timed or not, include those on the perfect crystal, and any on an element, but not those behind its hull of competing phases."]}}